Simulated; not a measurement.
{"material": "amorphous Sn₅₈Zn₂₇W₁₅ oxide", "family": "amorphous oxide semiconductors", "design": {"base": "Sn", "second": "Zn", "second_percent": 27, "third": "W", "third_percent": 15, "fourth": null, "fourth_percent": 0}, "nominal_atomic_percent": {"O": 65.28, "Sn": 20.14, "W": 5.21, "Zn": 9.38}, "method": "One cell of this glass, which learned potentials quenched from the melt and DFT then relaxed. One cell's values scatter about the glass's. Springs kept the hot anions from pairing. So fast a quench leaves more disorder than a real glass has, and the composition may really crystallise or unmix. VASP then calculated the cells in r²SCAN+rVV10 at one k-point, without spin. A cell counts as relaxed if no force is over 0.15 eV/Å. A learned potential proposes how the ions follow a strain or a field, and directions in which it slides are pinned. That can leave one cell's modulus a fifth too high. The moduli are Voigt's averages, an upper bound. Neighbours are counted within 1.32 times the cation's usual distance to its three nearest anions, and their means are over the cations. The mean bond length averages each kind of bond's median. The formation energy is from the elements' crystals and molecules, whose runs had their own cutoff and k-meshes, with no correction. The electrons' responses are plain r²SCAN's. ε∞ is from our DFT code, by perturbation theory on a 3×3×3 mesh, with the cells as VASP had relaxed them. The ions' part of κ is VASP's, with Born charges from a finite field at one k-point. The spectrum is VASP's, of independent electrons on a 3×3×3 mesh, with the empty bands raised by HSE06's shift. Tauc's line is fitted where α is 30,000 to 200,000 per cm, and no gap is given where it ends well below the cells' lowest transitions. The index is at 633 nm, from our DFT code's ε∞, with that spectrum's dispersion.", "check_against_measurements": {"summary": "Against measurements on dense films and bulk glasses of oxides and oxynitrides, this method's mean error, and its root-mean-square error in a change, were: density 1% low and 5% (45 cases); Young's modulus 18% low and 21% (29 cases); index 1% high and 3% (34 cases); dielectric constant κ 3% low and 37% (76 cases); Tauc gap 13% low and 23% (31 cases, and 1 with no value). Over amorphous materials of all sorts, they were 1% high and 2% for 50 bond lengths, and 1% high and 13% for 53 coordination numbers. No formation energy or thermal conductivity was compared. Those cases had ε∞ from VASP's finite field at one k-point, so the index and κ with our DFT code's ε∞ haven't been compared with measurements.", "properties": {"density": {"bar": "met", "least_change_taken_as_resolved": "12%"}, "Young's modulus": {"bar": "missed, with an error in a change of 21% (23% among films), against a bar of 11% and 64% for predicting no change", "least_change_taken_as_resolved": "26%"}, "refractive index": {"bar": "missed, with an error in a change of 4.1% among films, against a bar of 3.5% and 19% for predicting no change", "least_change_taken_as_resolved": "7%"}, "dielectric constant κ": {"bar": "missed, with an error in a change of 37% (45% among films), against a bar of 15% and 90% for predicting no change", "least_change_taken_as_resolved": "57%"}, "mean bond length": {"bar": "missed, with an error in a change of 2.7% among films, against a bar of 2% and 22% for predicting no change", "least_change_taken_as_resolved": "4%"}, "mean coordination number": {"bar": "missed, with an error in a change of 13% (15% among films), against a bar of 10% and 69% for predicting no change", "least_change_taken_as_resolved": "17%"}}}, "atoms_in_the_cell": {"O": 64, "Sn": 20, "W": 5, "Zn": 9}, "density_g_per_cm3": 6.638, "youngs_modulus_gpa": 127.796, "mean_coordination": 5.647, "mean_bond_length_angstrom": 2.03, "formation_energy_ev_per_atom": -1.835, "static_dielectric_constant": 15.723, "refractive_index": 2.128, "tauc_gap_ev": 3.11, "bulk_modulus_gpa": 107.363, "shear_modulus_gpa": 49.092, "electronic_dielectric_constant": 4.32, "hse06_gap_between_levels_at_gamma_ev": 2.897, "failures": [], "structure_from_the_learned_potential": {"cubic_cell_side_angstrom": 10.722, "positions_angstrom": {"O": [[5.046, 4.791, 7.722], [4.601, 7.107, 8.996], [2.193, 7.466, 7.95], [9.852, 0.324, 9.062], [3.233, 8.996, 0.772], [10.416, 5.863, 9.01], [6.449, 4.251, 0.629], [0.512, 1.254, 3.201], [6.18, 10.097, 0.365], [7.318, 4.511, 3.354], [7.09, 1.291, 9.59], [6.626, 4.636, 5.767], [0.854, 7.038, 3.604], [7.697, 8.615, 2.265], [5.702, 9.942, 2.912], [4.623, 3.79, 3.006], [9.891, 8.403, 6.989], [4.093, 4.388, 0.034], [2.657, 0.752, 4.883], [7.321, 3.473, 8.092], [9.678, 3.015, 2.595], [3.793, 1.559, 2.099], [8.51, 1.154, 7.202], [1.251, 3.377, 0.609], [9.108, 5.17, 6.801], [9.367, 8.394, 9.707], [8.338, 0.649, 3.646], [6.207, 6.956, 3.911], [8.989, 2.802, 5.105], [1.651, 9.057, 5.621], [5.484, 7.272, 1.106], [4.486, 9.928, 6.199], [4.019, 2.547, 5.851], [3.9, 7.928, 3.278], [9.025, 5.894, 1.489], [9.158, 2.994, 0.049], [8.855, 6.737, 4.471], [1.199, 9.218, 9.442], [1.296, 5.819, 6.14], [0.87, 2.996, 6.066], [4.983, 1.306, 7.77], [2.459, 5.748, 2.104], [6.723, 9.751, 8.353], [7.552, 9.896, 5.717], [4.348, 7.367, 6.295], [0.038, 8.306, 1.344], [10.516, 4.586, 4.33], [2.182, 0.684, 7.574], [4.557, 1.483, 10.36], [6.828, 1.976, 1.744], [2.169, 4.684, 8.492], [10.404, 0.791, 5.507], [3.601, 5.283, 5.061], [1.959, 9.628, 2.838], [7.052, 7.335, 6.92], [9.195, 0.298, 1.062], [4.292, 9.747, 8.891], [7.277, 6.133, 9.533], [6.528, 1.785, 5.465], [1.931, 6.859, 10.62], [10.487, 2.842, 8.344], [1.733, 3.334, 3.663], [9.896, 9.003, 4.12], [1.084, 0.558, 0.52]], "Sn": [[8.096, 3.853, 1.61], [5.462, 8.438, 7.56], [3.054, 8.306, 9.646], [5.444, 5.108, 4.15], [2.024, 7.775, 1.95], [3.323, 5.87, 7.217], [7.396, 0.035, 1.975], [0.251, 7.705, 8.513], [7.22, 5.499, 7.703], [8.719, 2.196, 8.967], [0.758, 10.23, 4.271], [5.687, 3.001, 6.952], [2.211, 4.894, 0.007], [8.581, 4.801, 4.875], [10.665, 2.032, 1.175], [1.799, 5.289, 4.008], [5.008, 2.879, 1.178], [9.424, 7.565, 2.703], [10.461, 9.866, 10.71], [0.323, 4.549, 7.508]], "W": [[5.632, 8.131, 2.627], [5.636, 0.252, 9.628], [8.059, 0.862, 5.427], [0.071, 2.632, 4.457], [3.547, 0.764, 6.477]], "Zn": [[8.929, 6.519, 10.395], [3.436, 2.351, 3.799], [0.346, 7.617, 5.481], [5.536, 5.78, 10.417], [0.27, 1.096, 7.476], [2.787, 0.104, 1.482], [8.635, 9.678, 8.207], [8.35, 8.162, 5.653], [3.392, 8.558, 5.078]]}}, "structure_relaxed_by_dft": {"cubic_cell_side_angstrom": 10.706, "positions_angstrom": {"O": [[5.023, 4.784, 7.706], [4.618, 7.113, 8.999], [2.206, 7.448, 7.938], [9.835, 0.331, 9.05], [3.264, 8.981, 0.783], [10.422, 5.871, 8.994], [6.445, 4.252, 0.62], [0.504, 1.235, 3.208], [6.168, 10.069, 0.36], [7.322, 4.544, 3.338], [7.063, 1.292, 9.578], [6.613, 4.64, 5.748], [0.84, 7.017, 3.569], [7.681, 8.609, 2.264], [5.684, 9.946, 2.913], [4.623, 3.811, 3.001], [9.852, 8.41, 6.968], [4.086, 4.368, 0.022], [2.626, 0.744, 4.921], [7.297, 3.463, 8.076], [9.666, 3.012, 2.595], [3.781, 1.577, 2.118], [8.449, 1.142, 7.191], [1.176, 3.417, 0.6], [9.1, 5.158, 6.802], [9.365, 8.384, 9.688], [8.348, 0.668, 3.629], [6.224, 7.0, 3.942], [8.992, 2.794, 5.117], [1.626, 8.991, 5.623], [5.507, 7.21, 1.129], [4.481, 9.889, 6.173], [3.988, 2.529, 5.854], [3.897, 7.89, 3.271], [9.024, 5.893, 1.483], [9.131, 2.974, 0.043], [8.891, 6.727, 4.484], [1.212, 9.212, 9.424], [1.293, 5.801, 6.127], [0.895, 2.987, 6.071], [4.975, 1.307, 7.756], [2.465, 5.73, 2.099], [6.703, 9.74, 8.341], [7.487, 9.89, 5.671], [4.351, 7.33, 6.279], [0.054, 8.309, 1.342], [10.509, 4.562, 4.317], [2.171, 0.638, 7.612], [4.527, 1.486, 10.356], [6.812, 1.984, 1.747], [2.174, 4.662, 8.48], [10.39, 0.789, 5.519], [3.593, 5.268, 5.04], [1.978, 9.61, 2.852], [7.041, 7.325, 6.911], [9.182, 0.293, 1.058], [4.266, 9.746, 8.859], [7.287, 6.125, 9.511], [6.504, 1.817, 5.42], [1.945, 6.854, 10.614], [10.459, 2.836, 8.326], [1.735, 3.314, 3.652], [9.865, 9.007, 4.091], [1.099, 0.555, 0.534]], "Sn": [[8.094, 3.861, 1.599], [5.452, 8.421, 7.541], [3.057, 8.296, 9.635], [5.448, 5.144, 4.128], [2.036, 7.766, 1.95], [3.306, 5.847, 7.186], [7.378, 0.051, 1.973], [0.258, 7.716, 8.468], [7.216, 5.487, 7.687], [8.695, 2.184, 8.943], [0.762, 10.197, 4.286], [5.671, 3.008, 6.922], [2.212, 4.886, 0.008], [8.58, 4.789, 4.871], [10.639, 2.016, 1.178], [1.792, 5.275, 3.989], [5.002, 2.884, 1.179], [9.412, 7.557, 2.688], [10.455, 9.856, 10.687], [0.325, 4.54, 7.508]], "W": [[5.631, 8.134, 2.619], [5.605, 0.255, 9.611], [8.032, 0.871, 5.407], [0.097, 2.61, 4.464], [3.536, 0.732, 6.506]], "Zn": [[8.941, 6.515, 10.367], [3.463, 2.352, 3.831], [0.283, 7.567, 5.443], [5.539, 5.775, 10.389], [0.281, 1.079, 7.483], [2.816, 0.103, 1.495], [8.608, 9.661, 8.19], [8.296, 8.164, 5.617], [3.379, 8.522, 5.067]]}}, "run_times": ["r²SCAN response to a field in our DFT code, 4 runs (98 to 102 atoms): 28 to 39 s each on one H100."]}